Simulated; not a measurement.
{"formula": "Gd3MgAlS7", "space_group": "P6_3", "property": "dielectric response", "method": {"name": "r²SCAN finite displacements for the vibrations and the Born charges, by forces and Berry phases, and HSE06 perturbation theory for the electronic permittivity, at 0 K, in its magnetic order and averaged over that order's domains", "program": "dft", "known_error": "In our tests of this method on magnetic insulators in which HSE06 gave a value, most of them with a U, the electronic permittivity was typically 5% from the measured one (12 crystals, whose mean errors reached 10%), and the static one typically 7% (15, many measured at room temperature, whose mean errors reached 21%)."}, "notes": ["Perturbation theory here doesn't take r²SCAN with spin, so the electronic permittivity is HSE06's, on the same structure.", "The indices and the reflectance, at normal incidence, hold well below the gap and above the vibrations, and the polarisability is by Clausius and Mossotti's relation. A single permittivity is a mean over directions, and the single index and the reflectance follow from the mean electronic permittivity. The principal indices are listed lowest first, and the birefringence is their spread.", "Tensors have x along a and y in the plane of a and b, and a Born tensor is that of the atom at its site's listed position, with a row for each direction of the field. An element's sites are numbered in the structure's order.", "The listed frequencies are harmonic, at Γ and transverse, with each degenerate set given once. Stability away from Γ wasn't calculated.", "The static permittivity is for a cell that keeps its shape, so it leaves out any part from a piezoelectric strain.", "The remaining notes are on the crystal's structure and ground state.", "The gap in r²SCAN is typically 20 to 30% too narrow, by our tests.", "r²SCAN can choose the wrong magnetic order, or give one to a crystal that really has none."], "caution": "The crystal's structure or ground state is in some doubt; see the notes after the results.", "values": {"static_permittivity": 15.2, "electronic_permittivity": 5.95, "ionic_permittivity": 9.3, "refractive_index": 2.44, "principal_refractive_indices": [2.434, 2.442, 2.442], "birefringence": 0.009, "reflectance_below_the_gap": 0.175, "electronic_polarisability_Å3_per_formula_unit": 38.0, "static_permittivity_tensor": [[15.3, 0, 0], [0, 15.3, 0], [0, 0, 15.1]], "electronic_permittivity_tensor": [[5.96, 0, 0], [0, 5.96, 0], [0, 0, 5.92]], "born_charges_e": [{"site": "Gd", "mean": 4.07, "tensor": [[3.69, -0.06, 0.17], [0.01, 4.72, 0.49], [0.19, 0.06, 3.8]]}, {"site": "Mg", "mean": 2.07, "tensor": [[1.95, 0.01, 0], [-0.01, 1.95, 0], [0, 0, 2.31]]}, {"site": "Al", "mean": 2.61, "tensor": [[2.37, 0.04, 0], [-0.04, 2.37, 0], [0, 0, 3.09]]}, {"site": "S1", "mean": -2.33, "tensor": [[-2.17, -0.03, 0], [0.03, -2.17, 0], [0, 0, -2.66]]}, {"site": "S2", "mean": -2.29, "tensor": [[-2.49, 0.18, 0.24], [0.2, -2.33, -0.14], [0.4, -0.13, -2.05]]}, {"site": "S3", "mean": -2.56, "tensor": [[-2.88, -0.07, 0.16], [-0.15, -2.14, -0.48], [0.11, -0.29, -2.67]]}], "infrared_active_frequencies_cm-1": [49, 78, 92, 114, 141, 154, 157, 162, 195, 196, 208, 217, 235, 251, 251, 270, 275, 295, 339, 358, 432, 472], "permittivity_that_each_adds": [0.0, 0.05, 0.37, 0.91, 1.37, 1.85, 0.0, 0.89, 0.12, 0.77, 0.01, 0.07, 0.15, 0.8, 1.04, 0.09, 0.16, 0.05, 0.16, 0.02, 0.25, 0.15], "other_optical_frequencies_cm-1": [69, 72, 86, 89, 98, 129, 148, 177, 183, 201, 203, 221, 231, 234, 241, 251, 272, 274, 284, 301, 346, 366, 447, 476], "highest_polar_longitudinal_frequency_cm-1": 496}, "structure": {"cell": {"a": 9.78, "c": 6.171}, "sites": [["Gd", "6c", 0.1512, 0.38, 0], ["Mg", "2a", 0, 0, 0.3244], ["Al", "2b", "1/3", "2/3", 0.4231], ["S", "2b", "1/3", "2/3", 0.7852], ["S", "6c", 0.0946, 0.5734, 0.2696], ["S", "6c", 0.1024, 0.2413, 0.5843]], "relaxed_in": "r²SCAN", "starting_structure": "a calculated one from the Materials Project"}, "ground_state": {"method": "r²SCAN", "program": "dft", "energy_above_hull_meV_per_atom": 10, "magnetic_order": "antiferromagnetic", "kind_of_order_is_decided_in_this_method": false}, "notes_on_the_results": {"notes": ["Of the 9.30 that the ions add to the mean permittivity, 1.85 comes from the vibration at 154 cm⁻¹ (kinetic energy 64% S, 22% Gd and 13% Mg), 1.37 from that at 141 cm⁻¹ (54% S, 27% Al and 18% Gd) and 1.04 from that at 251 cm⁻¹ (85% S). The lowest vibration that adds 0.1 or more is at 92 cm⁻¹ (85% Gd), and adds 0.37. The polar vibrations' mean frequency, weighted by what each adds and taken over inverse squares, is 160 cm⁻¹.", "The lowest optical vibration's kinetic energy is 89% Gd and 10% S, and the highest one's 62% Al and 38% S.", "For comparison, the crystal was relaxed again and calculated wholly in PBEsol. Its volume there is 4.2% smaller. Its gap on the k-mesh is then 1.50 eV. That gives a mean electronic permittivity of 7.69 and a static one of 17.1, with the lowest vibration at 48 cm⁻¹. That relaxation, and any run in PBEsol with phonons or Berry phases, count in this record's times, but not in its values.", "The remaining notes are on the crystal's structure and ground state.", "The magnetic order is undecided, since the lowest states are too close to rank with confidence."]}, "run_times": {"this_property": ["r²SCAN finite-difference Γ-point phonons with their ground state (24 atoms, 45 k-points, spin-polarised): 1.7 h on 16 vCPUs (Intel Xeon).", "r²SCAN single point with Berry-phase polarisation, 73 runs (24 atoms, 45 k-points, spin-polarised): 19 s to 1.8 min each on 16 vCPUs, summing to 67 min.", "HSE06 single point (24 atoms, 12 k-points, spin-polarised): 83 s on 16 vCPUs (Intel Xeon).", "HSE06 DFPT permittivity and Born charges with their ground state (24 atoms, 12 k-points, further k-points of its own for the field's response, spin-polarised): 26 min on 32 vCPUs (Intel Xeon).", "PBEsol single point, 2 runs (24 atoms, spin-polarised): 22 s (36 k-points) and 45 s (80 k-points) on 16 vCPUs (AMD EPYC).", "PBEsol relaxation (24 atoms, 36 k-points, spin-polarised, 6 steps): 47 s on 16 vCPUs (AMD EPYC).", "PBEsol single point with band energies, 2 runs (24 atoms, 80 k-points, spin-polarised): 73 s (bands at 59 k-points) and 98 s (bands at 108 k-points) on 16 vCPUs (AMD EPYC).", "PBEsol DFPT Γ-point phonons, permittivity and Born charges with their ground state (24 atoms, 36 k-points, further k-points of its own for the field's response, spin-polarised): 13 min on 16 vCPUs (Intel Xeon).", "Together these used 64 vCPU-hours."]}}